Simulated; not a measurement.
{"film": "amorphous In–Ga–Zn oxide (In:Ga:Zn = 1:3:6)", "defect": "one added H", "method": "Plane-wave PAW DFT in VASP 6.6.1, with the potentials In_d, Ga_d_GW, Zn, O and H, at 450 eV, in a periodic amorphous cell of about 72 metal atoms, made self-consistent at the one k-point (¼, ¼, ¼). Each run begins with a rough one in PBEsol, which in a charged cell gives a BRMIX warning, as it starts from neutral atoms. Every run is a single point at a structure that r²SCAN relaxed in our DFT code, in a cell that a learned potential had quenched. A defect's structure is a minimum from a search about one site. It needn't be the lowest there, nor its charge the stable one. The cell has one defect for about 100 O, and a uniform background cancels any charge. Its O are matched to the perfect film's by the least movement, which also names any vacant site, and a distance from the defect is from the nearest of that site and its H. r²SCAN and LAK are meta-GGAs, and HSE06 is a screened hybrid. A shift is a core electron's binding energy, as XPS sees it, less its element's mean in the perfect cell. An initial-state shift has no hole, and is that of the depth of r²SCAN's 1s level, for the metals too. A shift with the hole comes from the cost in total energy of taking an electron from one atom's O 1s, In 3d, Ga 2p or Zn 2p shell and out of the cell, while the valence electrons relax, without spin, and the atoms and the other core electrons are held. That cost less the 1s level's depth is set against its mean over eight O, or two atoms of that metal, drawn at random from the perfect cell, and the difference is added to the initial-state shift. A defect's cell is aligned with the perfect one on the levels of the half of the atoms that lie furthest from the defect. The atoms described are any hydroxyl's O, the nearest metal to any H on metal and, where electrons are trapped, the nearby metal or pair of metals whose spheres gain most s electrons in r²SCAN. Beside an H, those must also match the metals that hold the electrons in our DFT code. If that leaves no O or no metal, the most changed one is added, which is that within 4 Å whose 1s level the defect moves most, up or down. In, Ga and Zn count as bonded to O within 2.65, 2.35 and 2.5 Å, and to H within 2.45, 2.2 and 2.25, and H to O within 1.3.", "film's_making": "The film is modelled by 8 cubic, periodic and stoichiometric cells of 154 atoms, with no surface and no hydrogen of their own. A learned potential cooled each from a melt, at 10 K/ps from 1,900 to 700 K, at no pressure. r²SCAN relaxed the cells to zero pressure, though a cube keeps a shear stress of about 1 GPa, and aged them: it put a vacancy (neutral, and +2) or a proton at each O, or a hydride beside each metal atom, relaxed, undid that and relaxed again, and kept any form that was over 0.04 eV lower with no O–O or metal–metal bond. A wider search can still find lower ones. A sputtered or ALD film isn't made so, and its structure may differ.", "known_errors": "An initial-state shift can have the wrong sign beside a defect: in our first 450 or so defects, r²SCAN's hole added 0.4 to 1.0 eV at a hydroxyl, and took 0.3 to 1.0 eV from a metal with trapped electrons, 0.2 ± 0.1 from a hydride's metal and 0.1 ± 0.2 from an O beside a vacancy. Beside a charged defect that was alone, with no free carriers, the shifts would be roughly 0.2 eV higher for each positive charge and lower for each negative one, which can be 100% of them, and that isn't added. The few drawn atoms leave the zero of the shifts with a hole unsure by about 0.04 eV, or 8% of a shift of 0.5 eV. In five defects' cells, a cutoff of 600 eV or four k-points moved r²SCAN's shifts by at most 0.01 eV, or 2% of their mean size. Between gases, such shifts were within about 5% of those of PySCF with all electrons, though each metal had only two or three gases. No larger cell was tried, and no second code has repeated a film.", "lab_check": "Against hydroxyls' measured O 1s shifts in eight crystalline hydroxides and oxyhydroxides, r²SCAN's were 14% (0.16 eV) off on average, mostly too small, which passes our bar of 25%. LAK's and HSE06's were 12% off. In amorphous InGaZnO₄, ZnGa₂O₄ and ZnAl₂O₄, seven separations of O 1s from a metal's line, less the same in that metal's own oxide, were 92% (0.23 eV) off in r²SCAN, which misses that bar, though the sources themselves scatter by 0.1 to 0.3 eV. The shifts of metal–metal bonds in GaSe and InSe had the right sign and were 33% too small, but are too few for a test. No shift at a vacancy or a hydride was checked.", "series": "XPS shifts: added H atoms in amorphous In–Ga–Zn oxide (In:Ga:Zn = 1:3:6)", "cell": {"name": "cell 1, site 139", "atoms_with_no_defect": "In7 Ga21 Zn42 O84", "side_Å": 12.53, "film's_density_g/cm³": 5.44}, "charge": "−1", "hydrogen_is": "a hydroxyl", "atoms_within_4_Å_of_the_defect_or_described_below,_by_their_numbers_in_this_cell,_xyz_in_Å": "H 154: 0.00 0.00 0.00; O 125: -0.52 0.37 -0.77; O 139: 0.95 -0.60 1.24; Ga 16: -0.10 2.30 -0.77; Zn 61: -2.30 -0.66 -1.13; In 6: 1.50 -0.09 -2.19; In 2: -0.72 -0.26 2.61; Zn 51: 0.43 -2.65 1.23; O 87: 1.42 1.99 -1.73; O 115: -2.52 0.11 1.70; Ga 9: 2.75 -0.13 1.50; O 132: 0.49 3.03 0.82; O 106: 1.01 -2.21 -2.18; O 121: -1.33 -2.33 2.27; O 113: -2.20 2.79 0.69; Ga 18: -0.90 2.92 1.99; O 118: -2.02 -0.77 -3.05; O 81: -0.41 1.71 3.32; O 93: -3.11 -2.18 -0.12; O 127: -3.60 0.88 -1.21; Zn 28: 2.85 2.67 -0.58; O 119: 3.58 1.52 0.85; O 83: -0.37 -3.97 0.01; Ga 12: 3.88 -0.91 -1.14", "about_this_form": ["A wider search in r²SCAN has since found a lower form at this site and charge.", "Its H is bonded as at charge +1, and metals nearby trap the two further electrons. Except in Ga-rich films with no In, such forms nearly always lie over their site's form at +1 in HSE06, even with the Fermi level at the conduction edge."], "atoms": [{"line": "O 1s of atom 125", "is": "a hydroxyl's O", "neighbours_(and_how_many_O_each_metal_has)": "Ga at 1.97 Å (4 O), Zn at 2.09 Å (4 O), In at 2.52 Å (4 O); H at 0.999 Å", "from_the_defect_Å": 1.0, "in_the_perfect_film": "Ga at 1.87 Å (4 O), Zn at 1.94 Å (4 O), In at 2.12 Å (5 O)", "moved_from_there_Å": 0.36, "initial-state_shift_in_r²SCAN_eV": 0.88, "of_which_the_change_from_the_perfect_film_eV": 1.4, "shift_with_the_hole_eV": {"r²SCAN": 1.34, "LAK": 1.49, "HSE06": 1.37}}, {"line": "Ga 2p of atom 12", "is": "a metal with a share of the trapped electrons", "neighbours": "O at 1.87, 1.91 and 1.96 Å; nearest metal In at 2.73 Å", "from_the_defect_Å": 4.15, "in_the_perfect_film": "O at 1.81, 1.85, 1.87 and 1.91 Å; nearest metal Zn at 2.79 Å", "moved_from_there_Å": 1.17, "s_electrons_gained_in_r²SCAN": 0.1, "initial-state_shift_in_r²SCAN_eV": 0.22, "of_which_the_change_from_the_perfect_film_eV": -0.29, "shift_with_the_hole_eV": {"r²SCAN": -0.31, "LAK": -0.31, "HSE06": -0.33}}, {"line": "In 3d of atom 6", "is": "a metal with a share of the trapped electrons", "neighbours": "O at 2.13, 2.14, 2.17 and 2.52 Å; nearest metal Ga at 2.73 Å", "from_the_defect_Å": 2.66, "in_the_perfect_film": "O at 2.05, 2.11, 2.12, 2.15 and 2.35 Å; nearest metal Ga at 2.90 Å", "moved_from_there_Å": 1.16, "s_electrons_gained_in_r²SCAN": 0.09, "initial-state_shift_in_r²SCAN_eV": 0.08, "of_which_the_change_from_the_perfect_film_eV": 0.3, "shift_with_the_hole_eV": {"r²SCAN": -0.31, "LAK": -0.33, "HSE06": -0.35}}], "other_atoms_within_4_Å": {"columns": "the atom (and its neighbours), its distance from the defect in Å, its initial-state shift in r²SCAN, and the change in that from the perfect film, in eV", "rows": ["O 139 (InGaZn) 1.67 0.43 0.44", "Ga 16 (4 O) 2.42 -0.05 0.44", "Zn 61 (4 O) 2.65 0.12 0.09", "In 2 (5 O) 2.72 0.02 0.10", "Zn 51 (4 O) 2.96 0.27 0.18", "O 87 (InGaZn) 3.00 -0.54 0.13", "O 115 (In2Zn) 3.05 -0.42 0.02", "Ga 9 (4 O) 3.14 0.50 0.22", "O 132 (Ga2Zn) 3.18 -0.11 0.12", "O 106 (InGaZn) 3.26 -0.62 -0.37", "O 121 (InGaZn2) 3.52 0.11 0.11", "O 113 (InGaZn) 3.62 -0.17 0.07", "Ga 18 (4 O) 3.65 -0.06 0.03", "O 118 (GaZn2, was InGaZn2) 3.74 -0.30 -0.66", "O 81 (In2Ga, was In2GaZn) 3.76 0.07 0.02", "O 93 (GaZn3) 3.79 0.14 -0.06", "O 127 (InZn3) 3.90 0.26 0.12", "Zn 28 (4 O) 3.95 -0.59 0.14", "O 119 (GaZn3) 3.98 0.40 0.04", "O 83 (GaZn3) 3.99 0.41 0.04"]}, "initial-state_shifts_in_r²SCAN_of_the_cell's_83_O_other_than_a_hydroxyl's": {"mean_change_from_the_perfect_film_of_the_13_within_4_Å_eV": 0.0, "greatest_eV": {"here": 0.84, "at_the_same_sites_in_the_perfect_film": 0.93}, "number_over_+0.8_eV": {"here": 1, "at_the_same_sites_in_the_perfect_film": 2}}, "rough_addition_to_the_shifts_beside_the_defect_if_it_were_alone,_with_no_background_or_free_carriers,_as_a_point_charge_in_the_film's_calculated_static_permittivity_eV": -0.23, "mean_seconds_for_one_hole_on_16_vCPUs,_with_the_last_two_starting_from_r²SCAN's_orbitals": {"the start in PBEsol": 230, "r²SCAN": 279, "LAK": 395, "HSE06": 2089}, "run_times": ["r²SCAN ground state, with core levels and field gradients, in VASP, 2 runs (154 to 155 atoms): 414 to 493 s each on 16 vCPUs (Intel Xeon).", "single points with a core hole in r²SCAN, then LAK, then HSE06, in VASP, 3 runs (155 atoms): 2,652 to 3,332 s each on 16 vCPUs (Intel Xeon).", "LAK ground state, with core levels and field gradients, in VASP (155 atoms): 773 s on 16 vCPUs (AMD EPYC).", "HSE06 ground state, with core levels and field gradients, in VASP (155 atoms): 2,229 s on 16 vCPUs (Intel Xeon)."]}